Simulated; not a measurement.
{"formula": "TiFeNiPt", "space_group": "Pmmm", "property": "relaxed structure and formation energy", "method": {"name": "r²SCAN", "program": "dft", "known_error": "On magnetic metals in our tests, it missed measured formation enthalpies by 0.08 eV per atom and volumes by 2% on average. Its competing phases and elements may have used any of our builds. Put on one zero, their energies agreed within 0.13 meV per atom in nine of ten, but about one magnetic run in fifty ended in another state."}, "notes": ["A learned potential took the relaxation's first steps, and DFT finished it. No distortion of lower symmetry was looked for, except any that an order of spins or orbitals brings, so the crystal may be unstable against one.", "The values with spin–orbit coupling rest on a further run, with no atom moved and the spins started along c. All the others leave it out.", "The hull is built from a list of measured and predicted phases of these elements, in the same method. Most of those were relaxed by a learned potential and then loosely by DFT, which in a few left the potential's cell as it was.", "In our tests the cohesive energies of 22 transition metals missed by 0.4 eV per atom on average, and a compound carries its elements' errors in proportion.", "The states at the Fermi level are averaged over about 0.1 eV.", "Our list of phases has no other structure of this formula, so none was compared.", "r²SCAN puts the magnetic metals Cr, Fe and Co too low in energy beside many of their compounds, so one that has been made can seem unstable, most of all where that element is among its competing phases. In our tests, the formation energies of CoSb, Co₂P, Zr₂Co, HfCo₂, FeGe, FeSi and Cr₃Si lay about 0.1 to 0.2 eV per atom above measured ones, but those of Pt's alloys with Cr or Fe (CrPt₃, FePt, FePt₃ and Fe₃Pt) lay about as far below.", "r²SCAN can give a metal moments that are too large, or that the real one lacks, and can choose the wrong order."], "values": {"formation_energy_eV_per_atom": -0.557, "energy_above_hull_meV_per_atom": 30, "cohesive_energy_eV_per_atom": 5.48, "band_gap_eV": 0.0, "states_at_fermi_level_per_eV_per_atom": 0.34, "unenhanced_sommerfeld_coefficient_mJ_per_K2_per_mol_of_atoms": 0.8, "density_g_per_cm3": 11.33, "volume_Å3_per_atom": 13.09, "magnetic_order": "ferrimagnetic", "kind_of_order_is_decided_in_this_method": true, "net_moment_μB_per_formula_unit": 1.88, "formation_energy_with_spin_orbit_eV_per_atom": -0.555, "band_gap_with_spin_orbit_eV": 0.0, "states_at_fermi_level_with_spin_orbit_per_eV_per_atom": 0.34, "dimensions_of_bonding": 3, "is_polar": false, "nearest_neighbours_Å": {"Ni–Pt": 2.63, "Ti–Fe": 2.63}, "neighbours": {"Ti": "4 Fe at 2.63 Å, 4 Ni at 2.65 Å and 4 Pt at 2.66 Å [cuboctahedron]", "Fe": "4 Ti at 2.63 Å, 4 Pt at 2.65 Å and 4 Ni at 2.66 Å [cuboctahedron]", "Ni": "4 Pt at 2.63 Å, 4 Ti at 2.65 Å and 4 Fe at 2.66 Å [cuboctahedron]", "Pt": "4 Ni at 2.63 Å, 4 Fe at 2.65 Å and 4 Ti at 2.66 Å [cuboctahedron]"}, "shortest_distances_of_other_pairs_Å": {"Ti–Ti": 3.7, "Fe–Fe": 3.7, "Ni–Ni": 3.7, "Pt–Pt": 3.7}, "lowest_mixture_of_other_formulas": [{"formula": "TiNi2Pt", "space_group": "Cmcm", "share_of_atoms": 0.467, "formation_energy_eV_per_atom": -0.666, "structure_is_by_analogy": true}, {"formula": "Fe15Ni", "space_group": "Pm-3m", "share_of_atoms": 0.267, "formation_energy_eV_per_atom": -0.029, "structure_is_by_analogy": true}, {"formula": "TiPt", "space_group": "P2_1/m", "share_of_atoms": 0.267, "formation_energy_eV_per_atom": -1.005, "structure_is_by_analogy": true}], "energy_above_that_mixture_meV_per_atom": 30}, "structure": {"cell": {"a": 3.702, "b": 3.727, "c": 3.797}, "sites": [["Ti", "1a", 0, 0, 0], ["Fe", "1f", 0.5, 0.5, 0], ["Ni", "1d", 0.5, 0, 0.5], ["Pt", "1g", 0, 0.5, 0.5]], "relaxed_in": "r²SCAN", "before_relaxation": {"source": "a calculated one from the Alexandria database", "space_group": "Pmmm", "cell": {"a": 3.712, "b": 3.73, "c": 3.824}, "sites": [["Ti", "1a", 0, 0, 0], ["Fe", "1f", 0.5, 0.5, 0], ["Ni", "1d", 0.5, 0, 0.5], ["Pt", "1g", 0, 0.5, 0.5]]}}, "notes_on_the_results": {"notes": ["The formation energy is relative to ω-Ti (lower in r²SCAN than its usual form), ferromagnetic bcc Fe, ferromagnetic fcc Ni and fcc Pt."]}, "run_times": {"relaxation_and_ground_state": ["The learned potential PET-OMat, first guess at the structure, which DFT may not use (4 atoms): 8 s on 4 vCPUs (Intel Xeon).", "r²SCAN single point, 2 runs (4 atoms, spin-polarised): 14 s (200 k-points) and 29 s (896 k-points, light settings) on 4 vCPUs (AMD EPYC).", "r²SCAN relaxation, 5 runs (spin-polarised): from 10 s (4 atoms, 686 k-points, 5 steps) to 22 s (8 atoms, 880 k-points, 5 steps) on 16 vCPUs (AMD EPYC), summing to 77 s.", "r²SCAN single point, 12 runs (light settings): from 8 s (4 atoms, 896 k-points) to 22 s (8 atoms, 448 k-points, spin-polarised) on 4 vCPUs (AMD EPYC), summing to 3.2 min.", "r²SCAN single point, 2 runs (spin-polarised): 17 s (16 atoms, 224 k-points, light settings) and 17 s (8 atoms, 880 k-points) on 16 vCPUs (AMD EPYC).", "r²SCAN single point with band energies (4 atoms, 4,056 k-points, bands at 629 k-points, spin-polarised): 12 s on 16 vCPUs (AMD EPYC).", "r²SCAN single point with density of states (4 atoms, 2,662 k-points, spin-polarised): 17 s on 16 vCPUs (AMD EPYC).", "r²SCAN+SOC single point with density of states (4 atoms, 2,662 k-points): 34 s on 16 vCPUs (AMD EPYC).", "Together these used 63 vCPU-minutes."]}}